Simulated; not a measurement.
{"formula": "ThHg2", "space_group": "P6_3/mmc", "property": "Bader charges", "method": {"name": "r²SCAN, with Bader's analysis of the density", "program": "our DFT code", "known_error": "In our tests on over 100 crystals, our DFT code's and VASP's mean charges of an element differed by 0.01 e in the median, and by about 0.3 e at most, in perchlorates, where our DFT code's match a calculation with all the electrons."}, "notes": ["A Bader charge is not an oxidation state: in a salt it's usually smaller, and in an alloy it also counts how the atoms share the space.", "Our own script averages the atoms' charges, and gives any maximum of the density on a bond between two like atoms of a non-metal or metalloid to those atoms.", "Electrons between the atoms, as in an electride, count as an atom's unless the density has a maximum there.", "The values leave out spin–orbit coupling."], "caution": "The crystal's structure or ground state is in some doubt; see the notes after the results.", "values": {"mean_charges_e": {"Th": 1.74, "Hg": -0.87}, "mean_basin_volumes_Å3": {"Th": 24.7, "Hg": 26.4}}, "structure": {"cell": {"a": 4.859, "c": 7.588}, "sites": [["Th", "2b", 0, 0, 0.25], ["Hg", "4f", "1/3", "2/3", 0.044]], "relaxed_in": "r²SCAN", "starting_structure": "a measured one from the Crystallography Open Database"}, "ground_state": {"method": "r²SCAN", "program": "our DFT code", "energy_above_hull_meV_per_atom": 0, "magnetic_order": "none"}, "notes_on_the_results": {"notes": ["The remaining notes are on the crystal's structure and ground state.", "Only estimates put some other structures of this formula higher, so one may still be lower. They rest on stored DFT results in our DFT code's r²SCAN."]}, "run_times": {"this_property": ["Our DFT code, r²SCAN single point with Bader charges (6 atoms, 700 k-points): 11 s on 4 vCPUs (AMD EPYC)."]}}